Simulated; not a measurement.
{"formula": "LiThF5", "space_group": "I4_1/a", "property": "orbital make-up of the electronic states", "method": {"name": "r²SCAN, with Löwdin's projections of the states", "program": "our DFT code", "known_error": "In our tests on 61 crystals, our DFT code and VASP agreed within 0.05 eV on a centre and 1 point on a share nine times in ten, but another choice of orbitals often changes a share by 10 to 60% of itself, and typically moves a centre by 0.1 eV, or by 0.3 for an early metal's d and 0.7 for a metal's p."}, "notes": ["Our DFT code projects the states on free atoms' orbitals, made orthogonal by Löwdin's method, and our own script averages over energy, so counts and shares are approximate.", "A shell's centre is the mean energy of the middle 80% of its filled states, over all its element's atoms, and its marks are the means around their 10% and 90% points. Its count includes its share of the bonds, so a formally empty shell has one too.", "What a shell has below the lowest energy that is counted, as in the 2s bands of N, O and F, is left out, so its count can be short.", "Energies are from the valence-band top, and states are counted down to −12 eV. A shell may have gaps between its marks, so its centre is a mean and needn't be a level. Weight in a distant band can pull a mark far out, and the centre too.", "The shares of the highest filled and the lowest empty state are means over any states that are degenerate with them. Those within 0.3 eV can differ, since a flatter band nearby can outweigh that state.", "In reality the 5f states of Th are much changed by spin–orbit coupling and by correlation, which are left out, so their figures are only a rough guide.", "The rest of the states lies in shells that aren't named, such as most elements' outer s, or in no orbital, as between the atoms. Most metals' empty p shells aren't projected on, so their neighbours' counts and shares take in part of that weight.", "The d shell of Th is wide enough to take in part of the neighbours' states, so its weight in the filled states can be too high.", "The f shell of Th is empty in the free atom, so its count is mixed in from other states, and its weight in the filled states depends much on the projection.", "r²SCAN puts the empty f levels of Th too low, so their share of the lowest empty states can be too high.", "These states are calculated without spin–orbit coupling, which would split Th 5f and Th 6d.", "The remaining notes are on the crystal's structure and ground state.", "The gap of a halide in r²SCAN is typically 25 to 35% too narrow, by our tests.", "With spin–orbit coupling a gap in r²SCAN is usually too narrow, so it needn't be nearer the real one than the gap without."], "caution": "The crystal's structure or ground state is in some doubt; see the notes after the results.", "structure": {"origin_choice": 2, "cell": {"a": 15.12, "c": 6.59}, "sites": [["Li", "16f", 0.0593, 0.1704, 0.274], ["Th", "16f", 0.0605, 0.0564, 0.75], ["F", "16f", 0.0377, 0.0533, 0.3755], ["F", "16f", 0.0498, 0.1731, 0.9822], ["F", "16f", 0.0657, 0.3564, 0.6747], ["F", "16f", 0.0691, 0.4535, 0.9925], ["F", "16f", 0.1572, 0.4524, 0.3846]], "relaxed_in": "r²SCAN", "starting_structure": "a calculated one from the Materials Project"}, "values": {"filled_shells": {"Th 6d": {"electrons_per_atom": 1.1, "centre_eV": -2.44, "lower_mark_eV": -3.1, "upper_mark_eV": -1.2}, "Th 5f": {"electrons_per_atom": 0.5, "centre_eV": -1.54, "lower_mark_eV": -2.6, "upper_mark_eV": -0.5}, "F 2p": {"electrons_per_atom": 5.5, "centre_eV": -1.3, "lower_mark_eV": -2.7, "upper_mark_eV": -0.3}}, "shares_within_0.3_eV_of_the_valence_band_top_percent": {"F 2p": 96, "Th 5f": 1, "the rest": 3}, "shares_within_0.3_eV_of_the_conduction_band_bottom_percent": {"Th 5f": 95, "Th 6d": 3, "F 2p": 2, "the rest": 1}, "shares_of_the_highest_filled_state_percent": {"F 2p": 94, "Th 5f": 1, "the rest": 5}, "shares_of_the_lowest_empty_state_percent": {"Th 5f": 98, "F 2p": 1, "Th 6d": 1}}, "ground_state": {"method": "r²SCAN", "program": "our DFT code", "energy_above_hull_meV_per_atom": 0, "magnetic_order": "none"}, "notes_on_the_results": {"notes": ["The remaining notes are on the crystal's structure and ground state.", "The ground state's band edges weren't searched for again with spin–orbit coupling, so its gap with that may be too wide."]}, "run_times": {"this_property": ["Our DFT code, r²SCAN single point with density of states (56 atoms, 4×4×4 k-mesh, 9×9×9 k-mesh for the density of states): 3.4 min on 16 vCPUs (AMD EPYC)."]}}